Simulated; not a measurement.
{"formula": "BaTiSiO5", "space_group": "C2/c", "property": "spin–orbit splittings at the band edges", "method": {"name": "r²SCAN with spin–orbit coupling", "program": "dft", "known_error": "In our tests on 11 semiconductors with no atom heavier than tellurium, r²SCAN's split-off energies were typically 5% under the measured ones (in Carrier and Wei, arXiv:cond-mat/0403409), while its gaps are usually too narrow, and its spin splittings have had only one test against measurement (Sakano et al., arXiv:1205.3005)."}, "notes": ["The bands, and so the gap, were made self-consistent with spin–orbit coupling, with no atom moved.", "The crystal has an inversion, which with time reversal keeps every level twofold, so no band's spins are split.", "Coordinates of k are in the reciprocal axes of the conventional cell.", "The remaining notes are on the crystal's structure and ground state.", "The gap in r²SCAN is typically 20 to 30% too narrow, by our tests."], "values": {"r²SCAN_gap_without_the_coupling_eV": 2.96, "r²SCAN_gap_with_the_coupling_eV": 2.95, "valence_top_at": "zone-boundary point k = (0, 1, 0)", "conduction_bottom_at": "zone-boundary point k = (0.5, 0.5, 0)", "valence_spin_splitting_meV": 0, "valence_spin_splitting_coefficient_α_eV_Å": 0, "conduction_spin_splitting_meV": 0, "conduction_spin_splitting_coefficient_α_eV_Å": 0}, "structure": {"cell": {"a": 6.875, "b": 9.165, "c": 7.211, "beta": 113.52}, "sites": [["Ba", "4e", 0, 0.3342, 0.25], ["Ti", "4a", 0, 0, 0], ["Si", "4e", 0, 0.692, 0.25], ["O", "4e", 0, 0.0535, 0.25], ["O", "8f", 0.0837, 0.2029, 0.6112], ["O", "8f", 0.1923, 0.4154, 0.8966]], "relaxed_in": "r²SCAN", "starting_structure": "a calculated one from the Alexandria database"}, "ground_state": {"method": "r²SCAN", "program": "dft", "energy_above_hull_meV_per_atom": 70, "magnetic_order": "none"}, "notes_on_the_results": {"notes": ["Without the coupling, neither edge is a threefold level that lies clear of the other bands, so no split-off energy is given."]}, "run_times": {"this_property": ["r²SCAN+SOC single point with band energies (16 atoms, 45 k-points, with a search for the band edges over many further k-points): 20 s on 16 vCPUs (AMD EPYC)."]}}